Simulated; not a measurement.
{"formula": "CsGaUO2(PO4)2", "space_group": "P-1", "property": "spin–orbit splittings at the band edges", "method": {"name": "r²SCAN with spin–orbit coupling", "program": "dft", "known_error": "In our tests on 11 semiconductors with no atom heavier than tellurium, r²SCAN's split-off energies were typically 5% under the measured ones (in Carrier and Wei, arXiv:cond-mat/0403409), while its gaps are usually too narrow, and its spin splittings have had only one test against measurement (Sakano et al., arXiv:1205.3005)."}, "notes": ["The bands, and so the gap, were made self-consistent with spin–orbit coupling, with no atom moved.", "The crystal has an inversion, which with time reversal keeps every level twofold, so no band's spins are split.", "Coordinates of k are in the reciprocal axes of the conventional cell.", "The remaining notes are on the crystal's structure and ground state.", "Where empty 5f levels set the gap, that in r²SCAN can be far narrower than a hybrid functional's, and we haven't tested it against measurement.", "With spin–orbit coupling a gap in r²SCAN is usually too narrow, so it needn't be nearer the real one than the gap without."], "values": {"r²SCAN_gap_without_the_coupling_eV": 2.72, "r²SCAN_gap_with_the_coupling_eV": 2.43, "valence_top_at": "zone-boundary point k = (0, 0.5, 0.5)", "conduction_bottom_at": "zone-boundary point k = (0, 0, 0.5)", "valence_spin_splitting_meV": 0, "valence_spin_splitting_coefficient_α_eV_Å": 0, "conduction_spin_splitting_meV": 0, "conduction_spin_splitting_coefficient_α_eV_Å": 0}, "structure": {"cell": {"a": 7.834, "b": 8.564, "c": 9.016, "alpha": 66.18, "beta": 70.22, "gamma": 83.58}, "sites": [["Cs", "2i", 0.1642, 0.1931, 0.4884], ["Ga", "2i", 0.2544, 0.9209, 0.012], ["U", "2i", 0.2848, 0.579, 0.6653], ["P", "2i", 0.027, 0.2356, 0.0566], ["P", "2i", 0.4578, 0.8266, 0.2833], ["O", "2i", 0.055, 0.7301, 0.7803], ["O", "2i", 0.0953, 0.0497, 0.1139], ["O", "2i", 0.1195, 0.7532, 0.027], ["O", "2i", 0.1319, 0.509, 0.5942], ["O", "2i", 0.1818, 0.3615, 0.9279], ["O", "2i", 0.2981, 0.8562, 0.4217], ["O", "2i", 0.3863, 0.0398, 0.7878], ["O", "2i", 0.41, 0.824, 0.1325], ["O", "2i", 0.4443, 0.6538, 0.7253], ["O", "2i", 0.4752, 0.3507, 0.6231]], "relaxed_in": "r²SCAN", "starting_structure": "a measured one from the Crystallography Open Database"}, "ground_state": {"method": "r²SCAN", "program": "dft", "energy_above_hull_meV_per_atom": 0, "magnetic_order": "none"}, "notes_on_the_results": {"notes": ["Without the coupling, the valence edge at the zone-boundary point k = (0, 0.5, 0.5) has three levels within 368 meV. With it, the second pair of levels there lies 305 meV lower than the first, and the third 501 meV lower. The closest fit to one threefold level has a split-off energy of 250 meV. That doesn't count as a value, since levels so far apart may be unrelated, and fit by chance.", "Without the coupling, the conduction edge isn't a threefold level that lies clear of the other bands, so it gets no split-off energy."]}, "run_times": {"this_property": ["r²SCAN+SOC single point with band energies (30 atoms, 3×3×3 k-mesh, with a search for the band edges over many further k-points): 30 min on 16 vCPUs (AMD EPYC)."]}}